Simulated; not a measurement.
{"formula": "Ba5Pd2Sb", "space_group": "I4/mcm", "property": "magnetic moments under pressure", "method": {"name": "r²SCAN, from cells of slightly less and more volume with the shape and atoms relaxed, at 0 K", "program": "dft", "known_error": "In our tests of r²SCAN on three strongly magnetic metals, the net moment's fall with pressure was within 12% of the measured one in two of them, but three times too small in YFe₂, and in 29 crystals whose d ln m/d ln V was 1 or more, another meta-GGA found no magnetic order in half, and typically differed by a factor of two in the rest."}, "notes": ["The values leave out spin–orbit coupling."], "caution": "The crystal's structure or ground state is in some doubt; see the notes after the results.", "structure": {"cell": {"a": 8.789, "c": 15.452}, "sites": [["Ba", "4c", 0, 0, 0], ["Ba", "16l", 0.1669, 0.6669, 0.1384], ["Pd", "8h", 0.3785, 0.8785, 0], ["Sb", "4a", 0, 0, 0.25]], "relaxed_in": "r²SCAN", "starting_structure": "a guess, made by putting other elements into another crystal's structure, and relaxing or resizing it with learned potentials"}, "values": {"log_moment_slope_with_log_volume": 2.24, "hydrostatic_bulk_modulus_GPa": 25.0}, "ground_state": {"method": "r²SCAN", "program": "dft", "energy_above_hull_meV_per_atom": 37, "magnetic_order": "ferromagnetic", "kind_of_order_is_decided_in_this_method": false}, "notes_on_the_results": {"notes": ["With 2% less and more volume (steps of 0.02 in ln V), and the shape and atoms relaxed, in the same magnetic order, the pressure changes by +0.52 and −0.48 GPa, which is a bulk modulus of 25.0 GPa. Each 1% of volume changes a by 0.27% and c by 0.46%.", "The integral of the spin density's size, which is 0.10 μB per atom, changes by −4.07% when squeezed and by +4.89% when stretched, so d ln m/d ln V is 2.24. The net moment changes by +0.042 and −0.050 μB per formula unit.", "The remaining notes are on the crystal's structure and ground state.", "The magnetic order is undecided, since a rougher run with opposed spins, which are slight within the atomic spheres, ended near or below parallel spins and wasn't followed up. DFT often gives a metal weak moments that the real one lacks, so this one's may not be real."]}, "run_times": {"this_property": ["r²SCAN relaxation in a fixed cell, 5 runs (16 atoms, 144 k-points, spin-polarised): from 26 s (1 step) to 83 s (4 steps) on 16 vCPUs, summing to 4.2 min."]}}